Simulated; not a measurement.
{"material": "amorphous Si₇₉Al₂₁ oxynitride with 78% N", "family": "silicate glasses and oxynitrides", "design": {"base": "Si", "second": "Al", "second_percent": 21, "third": null, "third_percent": 0, "fourth": null, "fourth_percent": 0, "nitrogen": 78}, "nominal_atomic_percent": {"Al": 8.89, "N": 45.0, "O": 12.69, "Si": 33.43}, "method": "One cell of this glass, which learned potentials quenched from the melt and DFT then relaxed. One cell's values scatter about the glass's. Springs kept the hot anions from pairing. So fast a quench leaves more disorder than a real glass has, and the composition may really crystallise or unmix. VASP then calculated the cells in r²SCAN+rVV10 at one k-point, without spin. A cell counts as relaxed if no force is over 0.15 eV/Å. A learned potential proposes how the ions follow a strain or a field, and directions in which it slides are pinned. That can leave one cell's modulus a fifth too high. The moduli are Voigt's averages, an upper bound. Neighbours are counted within 1.32 times the cation's usual distance to its three nearest anions, and their means are over the cations. The mean bond length averages each kind of bond's median. The formation energy is from the elements' crystals and molecules, whose runs had their own cutoff and k-meshes, with no correction. The electrons' responses are plain r²SCAN's. The spectrum is of independent electrons on a finer mesh, with the empty bands raised by HSE06's shift. Tauc's line is fitted where α is 30,000 to 200,000 per cm, and no gap is given where it ends well below the cells' lowest transitions. The index is at 633 nm, from ε∞ in a finite field, with that spectrum's dispersion.", "check_against_measurements": {"summary": "Against measurements on dense films and bulk glasses of oxides and oxynitrides, this method's mean error, and its root-mean-square error in a change, were: density 1% low and 5% (45 cases); Young's modulus 18% low and 21% (29 cases); index 1% high and 3% (34 cases); dielectric constant κ 3% low and 37% (76 cases); Tauc gap 13% low and 23% (31 cases, and 1 with no value). Over amorphous materials of all sorts, they were 1% high and 2% for 50 bond lengths, and 1% high and 13% for 53 coordination numbers. No formation energy or thermal conductivity was compared.", "properties": {"density": {"bar": "met", "least_change_taken_as_resolved": "12%"}, "Young's modulus": {"bar": "missed, with an error in a change of 21% (23% among films), against a bar of 11% and 64% for predicting no change", "least_change_taken_as_resolved": "26%"}, "refractive index": {"bar": "missed, with an error in a change of 4.1% among films, against a bar of 3.5% and 19% for predicting no change", "least_change_taken_as_resolved": "7%"}, "dielectric constant κ": {"bar": "missed, with an error in a change of 37% (45% among films), against a bar of 15% and 90% for predicting no change", "least_change_taken_as_resolved": "45%"}, "Tauc gap": {"bar": "missed, with an error in a change of 23%, against a bar of 9% and 39% for predicting no change", "least_change_taken_as_resolved": "26%"}, "mean bond length": {"bar": "missed, with an error in a change of 2.7% among films, against a bar of 2% and 22% for predicting no change", "least_change_taken_as_resolved": "4%"}, "mean coordination number": {"bar": "missed, with an error in a change of 13% (15% among films), against a bar of 10% and 69% for predicting no change", "least_change_taken_as_resolved": "17%"}}}, "atoms_in_the_cell": {"Al": 9, "N": 47, "O": 13, "Si": 35}, "density_g_per_cm3": 2.906, "youngs_modulus_gpa": 201.277, "mean_coordination": 3.955, "mean_bond_length_angstrom": 1.744, "formation_energy_ev_per_atom": -1.488, "static_dielectric_constant": 7.524, "refractive_index": 1.922, "tauc_gap_ev": 4.667, "bulk_modulus_gpa": 134.85, "shear_modulus_gpa": 80.431, "electronic_dielectric_constant": 3.6, "hse06_gap_between_levels_at_gamma_ev": 4.278, "failures": [], "structure_from_the_learned_potential": {"cubic_cell_side_angstrom": 10.631, "positions_angstrom": {"Al": [[7.697, 6.762, 4.331], [4.082, 4.112, 6.644], [1.208, 8.084, 1.98], [5.56, 2.467, 4.315], [8.042, 10.263, 1.118], [3.312, 10.075, 2.559], [9.818, 4.986, 6.008], [2.147, 8.655, 7.26], [6.203, 6.335, 1.35]], "N": [[5.513, 4.831, 0.472], [6.428, 9.612, 1.689], [3.808, 10.186, 0.607], [8.943, 5.239, 4.19], [3.397, 5.614, 4.186], [1.932, 3.696, 2.734], [4.682, 3.759, 8.44], [4.83, 7.489, 0.836], [4.558, 1.057, 8.854], [1.423, 7.307, 8.108], [3.125, 9.403, 8.602], [4.545, 9.314, 3.728], [0.659, 6.493, 2.553], [9.099, 7.704, 3.68], [5.481, 4.912, 5.746], [2.698, 1.935, 0.43], [8.568, 1.363, 0.75], [7.542, 7.306, 8.797], [2.625, 10.43, 5.465], [7.163, 7.373, 6.037], [8.876, 3.791, 9.92], [7.192, 3.206, 4.678], [2.859, 7.901, 5.741], [9.194, 10.339, 2.577], [5.401, 2.06, 0.869], [5.117, 9.548, 6.567], [0.549, 1.547, 1.56], [7.658, 9.831, 7.377], [0.949, 10.399, 10.109], [5.806, 9.391, 9.487], [10.526, 4.536, 0.912], [4.962, 3.877, 3.088], [2.127, 8.054, 0.404], [0.71, 5.04, 8.799], [9.428, 2.444, 3.476], [8.604, 9.216, 10.167], [7.307, 9.567, 4.506], [3.519, 6.012, 9.439], [3.591, 2.806, 5.1], [0.924, 1.287, 4.6], [9.219, 0.954, 8.842], [0.615, 6.069, 5.217], [7.579, 3.938, 1.955], [8.013, 6.328, 0.812], [1.633, 9.478, 2.997], [2.721, 5.244, 6.801], [8.011, 4.812, 6.942]], "O": [[5.805, 0.979, 3.559], [6.196, 6.339, 3.313], [6.051, 2.506, 6.774], [0.625, 2.525, 9.557], [10.284, 9.691, 7.797], [10.395, 3.361, 5.931], [9.564, 6.611, 7.282], [10.073, 7.092, 9.917], [3.013, 1.234, 3.083], [9.188, 1.071, 5.973], [6.958, 2.199, 9.177], [2.643, 5.566, 1.143], [10.315, 9.572, 4.978]], "Si": [[9.068, 0.194, 7.298], [10.116, 2.089, 5.027], [1.102, 10.168, 4.455], [7.862, 6.475, 7.306], [2.443, 9.468, 10.162], [6.779, 9.068, 6.086], [6.07, 10.034, 3.36], [7.329, 9.03, 8.862], [0.014, 6.581, 8.506], [3.884, 9.196, 5.305], [1.135, 1.41, 10.594], [2.598, 1.426, 4.832], [1.237, 5.084, 1.836], [8.703, 4.687, 0.804], [8.292, 3.727, 3.54], [2.04, 2.151, 2.029], [2.23, 5.8, 8.288], [5.604, 2.32, 8.364], [3.307, 6.83, 0.334], [5.272, 9.116, 0.52], [4.638, 4.796, 9.703], [5.869, 3.489, 1.506], [10.249, 6.444, 3.882], [4.673, 10.032, 8.276], [6.843, 3.927, 6.14], [10.04, 10.163, 9.383], [8.527, 7.361, 10.225], [8.406, 2.114, 9.863], [3.286, 3.98, 3.692], [5.123, 5.386, 4.169], [10.597, 3.978, 9.886], [2.314, 6.269, 5.465], [9.586, 1.345, 2.151], [4.246, 1.28, 0.032], [8.995, 9.356, 3.934]]}}, "structure_relaxed_by_dft": {"cubic_cell_side_angstrom": 10.613, "positions_angstrom": {"Al": [[7.687, 6.747, 4.331], [4.079, 4.093, 6.628], [1.208, 8.067, 1.981], [5.537, 2.465, 4.317], [8.031, 10.251, 1.113], [3.309, 10.058, 2.554], [9.796, 4.981, 6.013], [2.113, 8.662, 7.241], [6.196, 6.33, 1.364]], "N": [[5.519, 4.83, 0.465], [6.422, 9.601, 1.685], [3.8, 10.167, 0.61], [8.924, 5.231, 4.192], [3.389, 5.619, 4.173], [1.922, 3.688, 2.742], [4.684, 3.754, 8.423], [4.818, 7.478, 0.848], [4.543, 1.054, 8.84], [1.421, 7.296, 8.086], [3.102, 9.401, 8.581], [4.544, 9.282, 3.719], [0.658, 6.475, 2.554], [9.082, 7.691, 3.667], [5.473, 4.912, 5.738], [2.695, 1.936, 0.434], [8.552, 1.365, 0.741], [7.515, 7.282, 8.798], [2.638, 10.42, 5.458], [7.152, 7.358, 6.028], [8.855, 3.79, 9.893], [7.172, 3.195, 4.669], [2.831, 7.898, 5.723], [9.181, 10.324, 2.571], [5.408, 2.06, 0.855], [5.114, 9.52, 6.562], [0.542, 1.551, 1.559], [7.654, 9.806, 7.366], [0.943, 10.377, 10.109], [5.791, 9.376, 9.474], [10.512, 4.527, 0.904], [4.956, 3.883, 3.082], [2.118, 8.031, 0.401], [0.715, 5.03, 8.78], [9.413, 2.446, 3.472], [8.59, 9.2, 10.152], [7.302, 9.564, 4.503], [3.531, 6.014, 9.413], [3.586, 2.806, 5.093], [0.923, 1.284, 4.608], [9.211, 0.95, 8.818], [0.608, 6.055, 5.219], [7.571, 3.928, 1.953], [8.008, 6.323, 0.83], [1.629, 9.464, 2.992], [2.732, 5.238, 6.785], [7.993, 4.79, 6.947]], "O": [[5.768, 0.977, 3.555], [6.191, 6.335, 3.309], [6.005, 2.498, 6.738], [0.62, 2.516, 9.533], [10.29, 9.674, 7.779], [10.377, 3.356, 5.94], [9.536, 6.591, 7.271], [10.053, 7.081, 9.893], [3.012, 1.234, 3.078], [9.171, 1.059, 5.952], [6.95, 2.181, 9.127], [2.645, 5.542, 1.134], [10.3, 9.543, 4.976]], "Si": [[9.06, 0.186, 7.281], [10.099, 2.09, 5.021], [1.102, 10.147, 4.456], [7.831, 6.452, 7.303], [2.438, 9.449, 10.148], [6.772, 9.048, 6.074], [6.063, 10.017, 3.358], [7.312, 9.012, 8.849], [0.018, 6.571, 8.482], [3.882, 9.173, 5.297], [1.133, 1.41, 10.578], [2.596, 1.428, 4.826], [1.237, 5.072, 1.833], [8.691, 4.678, 0.805], [8.277, 3.723, 3.539], [2.03, 2.149, 2.031], [2.236, 5.796, 8.269], [5.584, 2.307, 8.339], [3.303, 6.813, 0.332], [5.263, 9.099, 0.522], [4.657, 4.805, 9.673], [5.868, 3.49, 1.501], [10.23, 6.432, 3.882], [4.658, 10.011, 8.258], [6.826, 3.919, 6.127], [10.027, 10.145, 9.372], [8.511, 7.345, 10.216], [8.392, 2.111, 9.831], [3.282, 3.983, 3.686], [5.111, 5.388, 4.167], [10.577, 3.969, 9.861], [2.304, 6.261, 5.457], [9.566, 1.348, 2.148], [4.241, 1.284, 0.03], [8.981, 9.337, 3.926]]}}, "run_times": ["melt and quench on the learned potential PET-MAD-S 1.6 (with VASP's single points, to correct its pressure), 6 runs (97 to 104 atoms): 2,746 to 5,376 s each on 4 vCPUs (AMD EPYC, Intel Xeon).", "r²SCAN+rVV10 relaxation in VASP, 6 runs (97 to 104 atoms): 244 to 735 s each on 16 vCPUs (AMD EPYC).", "r²SCAN response to a field in VASP, 3 runs (99 to 104 atoms): 413 to 783 s each on 16 vCPUs (AMD EPYC, Intel Xeon).", "r²SCAN+rVV10 force constants in VASP, 3 runs (99 to 104 atoms): 445 to 801 s each on 16 vCPUs (AMD EPYC).", "r²SCAN+rVV10 elastic constants in VASP, 6 runs (97 to 104 atoms): 750 to 3,866 s each on 16 vCPUs (AMD EPYC).", "HSE06 levels in VASP, 4 runs (99 to 104 atoms): 73 to 2,013 s each on 16 vCPUs (AMD EPYC, Intel Xeon).", "r²SCAN optical spectrum in VASP, 4 runs (99 to 104 atoms): 345 to 750 s each on 16 vCPUs (AMD EPYC, Intel Xeon).", "r²SCAN response to a field in VASP, with no result: 80 s on 16 vCPUs (AMD EPYC)."]}